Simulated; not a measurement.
{"formula": "LiPbUS4", "space_group": "Imma", "property": "Bader charges", "method": {"name": "r²SCAN, with Bader's analysis of the density", "program": "our DFT code", "known_error": "In our tests on over 100 crystals, our DFT code's and VASP's mean charges of an element differed by 0.01 e in the median, and by about 0.3 e at most, in perchlorates, where our DFT code's match a calculation with all the electrons."}, "notes": ["A Bader charge is not an oxidation state: in a salt it's usually smaller, and in an alloy it also counts how the atoms share the space.", "Our own script averages the atoms' charges, and gives any maximum of the density on a bond between two like atoms of a non-metal or metalloid to those atoms.", "The values leave out spin–orbit coupling.", "The remaining notes are on the crystal's structure and ground state.", "A partly filled 5f shell has several states in r²SCAN, and a calculation can end in one that is up to 0.1 eV per atom above the lowest, with another gap and another ranking of the magnetic orders.", "The ground state's moments on uranium are the spins alone, without the orbital moments that spin–orbit coupling brings. The real moments on uranium, and their order, may be quite different, or they may vanish.", "r²SCAN puts the filled 5f levels of uranium too high and the empty ones too low, so the real gap may be much wider than r²SCAN's.", "With spin–orbit coupling a gap in r²SCAN is usually too narrow, so it needn't be nearer the real one than the gap without.", "r²SCAN can choose the wrong magnetic order, or give one to a crystal that really has none."], "values": {"mean_charges_e": {"Li": 0.91, "Pb": 1.15, "U": 2.19, "S": -1.06}, "mean_basin_volumes_Å3": {"Li": 4.0, "Pb": 24.2, "U": 18.9, "S": 30.9}}, "structure": {"cell": {"a": 8.312, "b": 9.099, "c": 9.035}, "sites": [["Li", "4a", 0, 0, 0], ["Pb", "4e", 0, 0.25, 0.6831], ["U", "4c", 0.25, 0.25, 0.25], ["S", "8h", 0, 0.066, 0.2739], ["S", "8i", 0.2039, 0.25, 0.9706]], "relaxed_in": "r²SCAN", "starting_structure": "a calculated one from the Alexandria database"}, "ground_state": {"method": "r²SCAN", "program": "our DFT code", "energy_above_hull_meV_per_atom": 51, "magnetic_order": "antiferromagnetic"}, "run_times": {"this_property": ["Our DFT code, r²SCAN single point with Bader charges (28 atoms, 64 k-points, spin-polarised): 37 s on 16 vCPUs (AMD EPYC)."]}}